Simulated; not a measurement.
{"formula": "Sr2SnO4", "space_group": "Cmce", "property": "Mössbauer parameters", "of": {"nucleus": "119Sn"}, "method": {"name": "r²SCAN", "program": "dft", "known_error": "In our tests its isomer shifts missed 27 measured ones by 0.12 mm/s on average, and its splittings were typically a quarter off, and too large for tin(II)."}, "notes": ["The parameters are for atoms at rest. The splitting has the sign of eQVzz, for the excited nucleus's tabulated quadrupole moment Q of −132 mb (Stone, IAEA, INDC(NDS)-0833, 2021).", "The isomer shift is against CaSnO₃ or SnO₂, from the density at the nucleus by a straight line that is fitted to measured shifts. How well it ranks similar crystals hasn't been tested.", "Spin–orbit coupling is left out, which can move the gradients at and beside Sn. In our tests it moved some heavy elements' by next to nothing, and Bi's in Bi₂Se₃ by over half.", "The remaining notes are on the crystal's structure and ground state.", "The gap in r²SCAN is typically 20 to 30% too narrow, by our tests."], "structure": {"cell": {"a": 5.718, "b": 12.535, "c": 5.807}, "sites": [["Sr", "8f", 0, 0.1469, 0.4873], ["Sn", "4a", 0, 0, 0], ["O", "8e", 0.25, 0.4833, 0.25], ["O", "8f", 0, 0.1628, 0.0468]], "relaxed_in": "r²SCAN", "starting_structure": "a calculated one from the Materials Project"}, "values": {"sites": {"Sn": {"isomer_shift_mm_per_s": 0.11, "quadrupole_splitting_mm_per_s": 0.61, "Vzz_1e21_V_per_m2": -7.3, "asymmetry": 0.21, "Vzz_axis": "towards a neighbouring O"}}}, "ground_state": {"method": "r²SCAN", "program": "dft", "energy_above_hull_meV_per_atom": 0, "magnetic_order": "none"}, "notes_on_the_results": {"notes": ["By Löwdin's projections, Sn's valence shell holds 0.74 s and 1.52 p electrons, of which the p orbital along the axis of Vzz holds 0.52 electrons, and the two across it 0.50 each on average. These counts move charge from anions to cations, so they compare only between sites with like neighbours, and to about 0.03 electron. So small an imbalance says little about the gradient. In a few test crystals an s electron was worth about +3.6 mm/s of shift, and a p electron −0.4."]}, "run_times": {"this_property": ["r²SCAN single point with electric field gradients (14 atoms, 200 k-points): 7 s on 4 vCPUs (AMD EPYC).", "r²SCAN single point (14 atoms, 200 k-points): 9 s on 4 vCPUs (AMD EPYC).", "Together these used 64 vCPU-seconds."]}}